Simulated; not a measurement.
{"formula": "Zr2Ni2Zn", "space_group": "P4/mbm", "property": "electric field gradients and quadrupole couplings", "method": {"name": "r²SCAN", "program": "our DFT code", "known_error": "In our tests on 74 crystals, 83 quadrupole couplings of various elements lay typically 10% from the measured ones, and within 25% four times in five, though small ones can be far off."}, "notes": ["The gradients are for atoms at rest. Vzz is the tensor's principal value of largest size. A coupling is the size of eQVzz/h, for the isotope's tabulated quadrupole moment Q (Stone, IAEA, INDC(NDS)-0833, 2021).", "The gradient at Ni is less sure than the known error says. In our repeats of gradients over 0.3 × 10²¹ V/m² that passed our other checks, our DFT code's and VASP's sizes differed by over a quarter at 17 of 48 sites of Ni and 12 of 44 of Ir, against 4% of all others."], "caution": "Some of these results are doubtful; see the notes after them.", "values": {"sites": {"Zr": {"Vzz_1e21_V_per_m2": -4.79, "asymmetry": 0.19, "isotope": "91Zr", "quadrupole_coupling_size_MHz": 20.4, "highest_NQR_line_MHz": 6.07}, "Ni": {"Vzz_1e21_V_per_m2": 5.7, "asymmetry": 0.04, "isotope": "61Ni", "quadrupole_coupling_size_MHz": 22.3, "highest_NQR_line_MHz": 11.2}, "Zn": {"Vzz_1e21_V_per_m2": 4.38, "asymmetry": 0.0, "Vzz_axis": "along c", "isotope": "67Zn", "quadrupole_coupling_size_MHz": 12.9, "highest_NQR_line_MHz": 3.88}}}, "structure": {"cell": {"a": 6.995, "c": 3.275}, "sites": [["Zr", "4g", 0.1742, 0.6742, 0], ["Ni", "4h", 0.3742, 0.8742, 0.5], ["Zn", "2b", 0, 0, 0.5]], "relaxed_in": "r²SCAN", "starting_structure": "a calculated one from the Open Quantum Materials Database"}, "ground_state": {"method": "r²SCAN", "program": "our DFT code", "energy_above_hull_meV_per_atom": 11, "magnetic_order": "none"}, "notes_on_the_results": {"notes": ["At Zr and Ni, a coarser mesh of k-points may change the gradient by up to a quarter, or by 0.04 × 10²¹ V/m² where it is small."]}, "run_times": {"this_property": ["Our DFT code, r²SCAN single point with electric field gradients (10 atoms, 2,448 k-points): 20 s on 16 vCPUs (AMD EPYC).", "Our DFT code, r²SCAN single point with electric field gradients (10 atoms, 1,176 k-points): 29 s on 4 vCPUs (AMD EPYC).", "Together these used 7.3 vCPU-minutes."]}}